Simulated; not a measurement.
{"formula": "Ag2CdGeTe3Se", "space_group": "Cm", "property": "point defect", "of": {"defect": "Te on Se's site"}, "method": {"name": "HSE06 supercell at one k-point, with the atoms held where r²SCAN+rVV10 left them after a search in PBEsol, and corrected for its size", "program": "VASP 6.6.1, with our DFT code for the band gap and the permittivities, and pydefect 0.10.1 for the correction", "known_error": "This sort of defect wasn't checked systematically, but donors' levels deeper than 0.1 eV were 0.3 eV from measured ones on average, and anion vacancies' 0.5 eV."}, "notes": ["An electron that might trap itself beside it wasn't sought. Only the nearest neighbours are listed, so longer bonds may be left out.", "The remaining notes are on the crystal's structure and ground state.", "The ground state's two gaps alone don't show whether spin–orbit coupling has inverted the bands.", "r²SCAN+rVV10 puts Cu's and Ag's filled d levels too high, so such a compound's gap is typically 0.6 to 1.1 eV too narrow, and can close.", "With spin–orbit coupling a gap in r²SCAN+rVV10 is usually too narrow, unless the bands are inverted, so it needn't be nearer the real one than the gap without."], "caution": "Some of these results are doubtful; see the notes after them.", "structure": {"cell": {"a": 8.714, "b": 8.848, "c": 7.561, "beta": 124.39}, "sites": [["Ag", "4b", 0, 0.2339, 0], ["Cd", "2a", 0.5094, 0, 0.4776], ["Ge", "2a", 0.0196, 0, 0.4802], ["Te", "2a", 0.6554, 0, 0.2217], ["Te", "4b", 0.1229, 0.234, 0.7317], ["Se", "2a", 0.1312, 0, 0.2537]], "relaxed_in": "r²SCAN+rVV10", "starting_structure": "a calculated one from the Open Quantum Materials Database"}, "values": {"host_band_gap_eV": 0.64, "stable_charges": [0], "transition_levels": []}, "ground_state": {"method": "r²SCAN+rVV10", "program": "our DFT code", "energy_above_hull_meV_per_atom": 27, "magnetic_order": "none"}, "notes_on_the_results": {"notes": ["Charges from +2 to −2 were calculated, in a supercell of 48 atoms whose images lie 11.6 Å apart. There, at one mean-value k-point, away from Γ, VASP relaxed 15 defect structures with PBEsol, and then, with r²SCAN+rVV10, the best at each charge that the defect held. A relaxation stops, often at its first step in the second functional, once it is predicted to gain under 4 meV more in the first or 8 meV in the second, and that gain is counted. One that runs out of steps may have up to 50 meV left. The size correction (after Kumagai and Oba) uses a static permittivity of 11.3 to 12.0 by axis, from our DFT code's perturbation theory with r²SCAN. That functional gives this crystal a direct gap of only 0.30 eV, so the permittivity is a rough one, from a coarse k-mesh that avoids the points of high symmetry.", "VASP then ran HSE06 on one of the defect's structures and on the perfect cell, with the atoms held. Those are the states that were stable in r²SCAN or might become so, and the hybrid hasn't tested any other charge. The valence-band top is the perfect cell's highest level, moved by r²SCAN's step from its k-point to the true top, and the gap of 0.6 eV is HSE06's by our DFT code. These values leave out spin–orbit coupling, which narrows the ground state's gap by 0.11 eV.", "The defect is neutral at every Fermi level, with no level found in the gap. No positive state was found to be stable in the gap. No negative state was found to be stable in the gap.", "Counting from the valence-band top, the study from r²SCAN+rVV10's energies, in the same gap, has no level in the gap.", "At a charge of 0, it has 1 Ge at 2.59 Å, 2 Ag at 2.71 Å and 1 Cd at 2.85 Å, where Se had 1 Ge at 2.40 Å, 2 Ag at 2.61 Å and 1 Cd at 2.72 Å."]}, "run_times": {"this_property": ["Our DFT code, r²SCAN single point, 2 runs (8 atoms): 9 s (36 k-points) and 26 s (180 k-points) on 4 vCPUs (AMD EPYC).", "Our DFT code, r²SCAN single point with band energies (8 atoms, 100 k-points, bands at 147 k-points): 17 s on 16 vCPUs (AMD EPYC).", "Our DFT code, r²SCAN single point with band energies, 3 runs (8 atoms): from 18 s (75 k-points, bands at 4 k-points) to 22 s (100 k-points, bands at 30 k-points) on 4 vCPUs (AMD EPYC), summing to 59 s.", "Our DFT code, HSE06 single point with band energies, 2 runs (8 atoms, 75 k-points): 2.5 min (bands at 3 k-points) and 5.2 min (bands at 5 k-points) on 16 vCPUs (AMD EPYC).", "Our DFT code, HSE06 single point (8 atoms, 75 k-points): 2.1 min on 16 vCPUs (AMD EPYC).", "Our DFT code, r²SCAN DFPT permittivity and Born charges with their ground state (8 atoms, 32 k-points): 3.3 min on 16 vCPUs (AMD EPYC).", "Our DFT code, r²SCAN DFPT Γ-point phonons with their ground state (8 atoms, 32 k-points): 12 min on 16 vCPUs (AMD EPYC).", "pydefect, finite-size charge corrections, 12 runs: 2 to 3 s each on 4 vCPUs, summing to 29 s.", "Its runs, timed or not, include those on the perfect crystal, and the semilocal search for the defect's structures."]}}